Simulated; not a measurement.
{"formula": "MgZnSe2", "space_group": "P3m1", "property": "surface energy and band edges", "of": {"face": "(1 0 -1 2)", "terminations": ["half a plane of Mg, with Se at 0.56 Å beneath it as cut", "half a plane of Mg, with Se at 0.97 Å beneath it as cut"]}, "method": {"name": "r²SCAN+rVV10 on a slab, with HSE06 for the band edges that are marked so", "program": "dft", "known_error": "In our tests on ten faces, ionisation energies were on average 0.4 eV off in HSE06 and 0.8 in r²SCAN, and up to 1.1 and 1.7 too low (MgO), and seven faces' affinities 0.3 and 0.4 eV off on average, and up to 0.9 and 1.2; the surface energy is untested."}, "notes": ["The band edges are the crystal's own, and leave out the face's states in the gap, which either side may hold.", "The cut leaves half of one plane on each side, and a face that ends in a whole plane can have very different values.", "The cut breaks 5.0 Mg–Se (2.52 to 2.58 Å) and 5.0 Zn–Se (2.45 to 2.49 Å) bonds per nm², for the two new faces together.", "The slab's two sides differ, so its energy and stress are their means, and any pair of numbers is in the order of the terminations.", "The slab is bare and stoichiometric. A learned potential (PET-OMat) chose its cut and starting positions, from which r²SCAN+rVV10 relaxed it, with its middle held. A reconstruction may have been missed.", "The remaining notes are on the crystal's structure and ground state.", "The gap in r²SCAN+rVV10 is typically 20 to 30% too narrow, by our tests."], "caution": "Some of these results are doubtful; see the notes after them.", "structure": {"cell": {"a": 4.086, "c": 6.706}, "sites": [["Mg", "1a", 0, 0, 0], ["Zn", "1b", "1/3", "2/3", 0.4989], ["Se", "1a", 0, 0, 0.6157], ["Se", "1b", "1/3", "2/3", 0.1341]], "relaxed_in": "r²SCAN+rVV10", "starting_structure": "a calculated one from the Open Quantum Materials Database", "slab": {"atoms": 72, "thickness_A": 21.9, "surface_cell": {"a": 8.17, "b": 9.75, "gamma": 90.0}}}, "values": {"mean_surface_energy_J_per_m2": 0.72, "ionisation_energy_eV": [6.46, 6.43], "electron_affinity_eV": [4.22, 4.19], "ionisation_energy_hse06_eV": [6.81, 6.74], "electron_affinity_hse06_eV": [4.03, 3.97], "filled_surface_states_above_valence_top_eV": 0.53, "mean_tensile_surface_stress_averaged_over_directions_N_per_m": 0.4, "outer_atoms_move_out_from_slab_middle_A": [{"Mg": -1.26}, {"Mg": -1.03}]}, "ground_state": {"method": "r²SCAN+rVV10", "program": "dft", "energy_above_hull_meV_per_atom": 33, "magnetic_order": "none"}, "notes_on_the_results": {"notes": ["Relaxing forms new Mg–Se bonds of 2.57 Å in place of severed ones.", "It moves Mg atoms by up to 2.3 Å, so the values are of a face that has rearranged, and may no longer end as it was cut.", "The remaining notes are on the crystal's structure and ground state.", "Another structure of this formula, one from Alexandria in space group Pna2_1, lies 9 meV per atom below the crystal."]}, "run_times": {"this_property": ["The learned potential PET-OMat, first guess at the structure, which DFT may not use (4 atoms): 10 s on 4 vCPUs (AMD EPYC).", "The learned potential PET-OMat, screening and relaxations of candidate slabs, 4 runs (at most 128 atoms): from 25 s (1 face) to 1.9 min (12 faces) on 16 vCPUs, summing to 4.2 min.", "r²SCAN+rVV10 relaxation in a fixed cell, 6 runs (cell with vacuum): from 16 s (16 atoms, 12 k-points, 4 steps) to 3.5 min (72 atoms, 4 k-points, 9 steps) on 16 vCPUs (Intel Xeon), summing to 6.5 min.", "r²SCAN+rVV10 single point, 10 runs (cell with vacuum): from 13 s (24 atoms, 15 k-points) to 3.7 min (40 atoms, 56 k-points) on 16 vCPUs (Intel Xeon), summing to 11 min.", "r²SCAN+rVV10 single point, 8 runs: from 11 s (4 atoms, 108 k-points) to 2.5 min (4 atoms, 2,128 k-points) on 4 vCPUs (Intel Xeon), summing to 5.0 min.", "r²SCAN+rVV10 single point with band energies, 3 runs (cell with vacuum): from 49 s (24 atoms, 15 k-points, bands at 26 k-points) to 3.5 min (72 atoms, 9 k-points, bands at 17 k-points) on 16 vCPUs (Intel Xeon), summing to 5.4 min.", "r²SCAN+rVV10 single point with band energies, 2 runs (4 atoms, bands at 1 k-point): 8 s (75 k-points) and 10 s (144 k-points) on 4 vCPUs (Intel Xeon).", "HSE06 single point (4 atoms, 144 k-points): 8 s on 16 vCPUs (AMD EPYC).", "HSE06 single point, 3 runs (cell with vacuum): from 29 s (16 atoms, 6 k-points) to 2.1 min (48 atoms, 4 k-points) on 16 vCPUs (Intel Xeon), summing to 3.5 min.", "Together these used 8.6 vCPU-hours.", "These runs were for 4 cuts of its faces together."]}}